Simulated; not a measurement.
{"formula": "C9H13ClO4", "space_group": "P2_1", "property": "electric field gradients and quadrupole couplings", "method": {"name": "r²SCAN+rVV10", "program": "dft", "known_error": "In our tests on 74 crystals, 83 quadrupole couplings of various elements lay typically 10% from the measured ones, and within 25% four times in five, though small ones can be far off."}, "notes": ["The gradients are for atoms at rest. Vzz is the tensor's principal value of largest size. A coupling is the size of eQVzz/h, for the isotope's tabulated quadrupole moment Q (Stone, IAEA, INDC(NDS)-0833, 2021). A site's number counts its element's sites in the structure's order.", "Our tests had no ²H. Where water or a CH₃, NH₃ or NH₄ group turns, a measured coupling is an average, and can be far smaller.", "The remaining notes are on the crystal's structure and ground state.", "In a crystal of molecules, the gap in r²SCAN+rVV10 was typically 35 to 45% narrower than by G₀W₀ in our tests."], "caution": "Some of these results are doubtful; see the notes after them.", "values": {"sites": {"C1": {"Vzz_1e21_V_per_m2": 2.98, "asymmetry": 0.58}, "C2": {"Vzz_1e21_V_per_m2": 4.62, "asymmetry": 0.23}, "C3": {"Vzz_1e21_V_per_m2": 3.49, "asymmetry": 0.3}, "C4": {"Vzz_1e21_V_per_m2": 3.66, "asymmetry": 0.39}, "C5": {"Vzz_1e21_V_per_m2": -3.58, "asymmetry": 0.85}, "C6": {"Vzz_1e21_V_per_m2": 4.84, "asymmetry": 0.12}, "C7": {"Vzz_1e21_V_per_m2": 2.16, "asymmetry": 0.83}, "C8": {"Vzz_1e21_V_per_m2": 1.06, "asymmetry": 0.34}, "C9": {"Vzz_1e21_V_per_m2": 0.86, "asymmetry": 0.21}, "H1": {"Vzz_1e21_V_per_m2": 3.23, "asymmetry": 0.21, "isotope": "2H", "quadrupole_coupling_size_MHz": 0.223, "highest_NQR_line_MHz": 0.179}, "H2": {"Vzz_1e21_V_per_m2": 2.6, "asymmetry": 0.08, "isotope": "2H", "quadrupole_coupling_size_MHz": 0.18, "highest_NQR_line_MHz": 0.138}, "H3": {"Vzz_1e21_V_per_m2": 3.28, "asymmetry": 0.17, "isotope": "2H", "quadrupole_coupling_size_MHz": 0.226, "highest_NQR_line_MHz": 0.18}, "H4": {"Vzz_1e21_V_per_m2": 2.6, "asymmetry": 0.08, "isotope": "2H", "quadrupole_coupling_size_MHz": 0.18, "highest_NQR_line_MHz": 0.138}, "H5": {"Vzz_1e21_V_per_m2": 2.55, "asymmetry": 0.05, "isotope": "2H", "quadrupole_coupling_size_MHz": 0.176, "highest_NQR_line_MHz": 0.134}, "H6": {"Vzz_1e21_V_per_m2": 2.86, "asymmetry": 0.02, "isotope": "2H", "quadrupole_coupling_size_MHz": 0.197, "highest_NQR_line_MHz": 0.149}, "H7": {"Vzz_1e21_V_per_m2": 2.75, "asymmetry": 0.02, "isotope": "2H", "quadrupole_coupling_size_MHz": 0.19, "highest_NQR_line_MHz": 0.144}, "H8": {"Vzz_1e21_V_per_m2": 2.79, "asymmetry": 0.04, "isotope": "2H", "quadrupole_coupling_size_MHz": 0.193, "highest_NQR_line_MHz": 0.146}, "H9": {"Vzz_1e21_V_per_m2": 2.81, "asymmetry": 0.03, "isotope": "2H", "quadrupole_coupling_size_MHz": 0.194, "highest_NQR_line_MHz": 0.147}, "H10": {"Vzz_1e21_V_per_m2": 2.8, "asymmetry": 0.05, "isotope": "2H", "quadrupole_coupling_size_MHz": 0.193, "highest_NQR_line_MHz": 0.147}, "H11": {"Vzz_1e21_V_per_m2": 2.83, "asymmetry": 0.03, "isotope": "2H", "quadrupole_coupling_size_MHz": 0.195, "highest_NQR_line_MHz": 0.148}, "H12": {"Vzz_1e21_V_per_m2": 2.8, "asymmetry": 0.03, "isotope": "2H", "quadrupole_coupling_size_MHz": 0.194, "highest_NQR_line_MHz": 0.147}, "H13": {"Vzz_1e21_V_per_m2": 2.82, "asymmetry": 0.01, "isotope": "2H", "quadrupole_coupling_size_MHz": 0.195, "highest_NQR_line_MHz": 0.147}, "O1": {"Vzz_1e21_V_per_m2": -16.4, "asymmetry": 0.92, "isotope": "17O", "quadrupole_coupling_size_MHz": 10.1, "highest_NQR_line_MHz": 2.72}, "O2": {"Vzz_1e21_V_per_m2": 16.3, "asymmetry": 0.91, "isotope": "17O", "quadrupole_coupling_size_MHz": 10.1, "highest_NQR_line_MHz": 2.72}, "O3": {"Vzz_1e21_V_per_m2": 14.2, "asymmetry": 0.53, "isotope": "17O", "quadrupole_coupling_size_MHz": 8.81, "highest_NQR_line_MHz": 2.52}, "O4": {"Vzz_1e21_V_per_m2": -12.9, "asymmetry": 0.32, "isotope": "17O", "quadrupole_coupling_size_MHz": 7.96, "highest_NQR_line_MHz": 2.34}, "Cl": {"Vzz_1e21_V_per_m2": 33.5, "asymmetry": 0.04, "Vzz_axis": "towards a neighbouring C", "isotope": "35Cl", "quadrupole_coupling_size_MHz": 66.2, "highest_NQR_line_MHz": 33.1}}}, "structure": {"cell": {"a": 9.318, "b": 4.566, "c": 11.52, "beta": 93.87}, "sites": [["C", "2a", 0.0732, 0, 0.2375], ["C", "2a", 0.0792, 0.3804, 0.7921], ["C", "2a", 0.124, 0.932, 0.3638], ["C", "2a", 0.197, 0.5798, 0.7635], ["C", "2a", 0.2095, 0.5141, 0.9576], ["C", "2a", 0.2725, 0.0659, 0.3908], ["C", "2a", 0.2715, 0.6665, 0.8608], ["C", "2a", 0.384, 0.9595, 0.3111], ["C", "2a", 0.3936, 0.8731, 0.8797], ["H", "2a", -0.001, 0.8753, 0.4918], ["H", "2a", 0.0875, 0.161, 0.7551], ["H", "2a", 0.1382, 0.3521, 0.154], ["H", "2a", 0.1317, 0.6935, 0.3721], ["H", "2a", 0.1432, 0.8825, 0.1808], ["H", "2a", 0.2123, 0.6454, 0.6752], ["H", "2a", 0.2644, 0.3039, 0.39], ["H", "2a", 0.3606, 0.048, 0.2238], ["H", "2a", 0.3708, 1.0316, 0.9471], ["H", "2a", 0.3837, 0.7207, 0.3054], ["H", "2a", 0.4142, 0.9912, 0.8003], ["H", "2a", 0.4911, 0.0307, 0.3428], ["H", "2a", 0.4923, 0.7606, 0.9106], ["O", "2a", 0.0226, 0.0388, 0.4409], ["O", "2a", 0.0775, 0.3042, 0.2177], ["O", "2a", 0.098, 0.3476, 0.9175], ["O", "2a", 0.2495, 0.5191, 0.061], ["Cl", "2a", 0.332, 0.9809, 0.5406]], "relaxed_in": "r²SCAN+rVV10", "starting_structure": "a measured one from the Crystallography Open Database"}, "ground_state": {"method": "r²SCAN+rVV10", "program": "dft", "energy_above_hull_meV_per_atom": 193, "magnetic_order": "none"}, "notes_on_the_results": {"notes": ["Among the atoms of Cl, Vzz lies along 2 different directions.", "By Löwdin's projections, Cl's p orbital along the axis of Vzz holds 1.32 electrons, and the two across it 1.96 each on average. These counts move charge from anions to cations, so they compare only between sites with like neighbours, and to about 0.03 electron. In our tests such counts followed large changes of a gradient, but not always those of about 10%.", "Where the asymmetry is near 1, Vzz's sign and axis say little.", "The remaining notes are on the crystal's structure and ground state.", "Its volume ends 8% smaller than in the measured structure from which it began. The calculation leaves out thermal and zero-point expansion."]}, "run_times": {"this_property": ["r²SCAN+rVV10 single point with electric field gradients (54 atoms, 84 k-points): 19 s on 16 vCPUs (AMD EPYC).", "r²SCAN+rVV10 single point (54 atoms, 84 k-points): 31 s on 16 vCPUs (AMD EPYC).", "Together these used 13 vCPU-minutes."]}}